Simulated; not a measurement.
{"formula": "HfTe6Cl6", "space_group": "Pbcm", "property": "orbital make-up of the electronic states", "method": {"name": "r²SCAN+rVV10, with Löwdin's projections of the states", "program": "our DFT code", "known_error": "In our tests on 61 crystals, our DFT code and VASP agreed within 0.05 eV on a centre and 1 point on a share nine times in ten, but another choice of orbitals often changes a share by 10 to 60% of itself, and typically moves a centre by 0.1 eV, or by 0.3 for an early metal's d and 0.7 for a metal's p."}, "notes": ["Our DFT code projects the states on free atoms' orbitals, made orthogonal by Löwdin's method, and our own script averages over energy, so counts and shares are approximate.", "A shell's centre is the mean energy of the middle 80% of its filled states, over all its element's atoms, and its marks are the means around their 10% and 90% points. Its count includes its share of the bonds, so a formally empty shell has one too.", "Energies are from the valence-band top, and states are counted down to −17 eV. A shell may have gaps between its marks, so its centre is a mean and needn't be a level. Weight in a distant band can pull a mark far out, and the centre too.", "The shares of the highest filled and the lowest empty state are means over any states that are degenerate with them. Those within 0.3 eV can differ, since a flatter band nearby can outweigh that state.", "The rest of the states lies in shells that aren't named, such as most elements' outer s, or in no orbital, as between the atoms. Most metals' empty p shells aren't projected on, so their neighbours' counts and shares take in part of that weight.", "These states are calculated without spin–orbit coupling, which would split Hf 5d and Te 5p.", "The remaining notes are on the crystal's structure and ground state.", "The gap in r²SCAN+rVV10 is typically 20 to 30% too narrow, by our tests."], "values": {"filled_shells": {"Hf 5d": {"electrons_per_atom": 2.4, "centre_eV": null, "lower_mark_eV": null, "upper_mark_eV": -2.5}, "Te 5s": {"electrons_per_atom": 1.9, "centre_eV": -10.98, "lower_mark_eV": -13.5, "upper_mark_eV": -6.3}, "Te 5p": {"electrons_per_atom": 3.8, "centre_eV": -2.72, "lower_mark_eV": null, "upper_mark_eV": -0.4}, "Cl 3p": {"electrons_per_atom": 5.5, "centre_eV": -2.77, "lower_mark_eV": -4.4, "upper_mark_eV": -1.6}}, "shares_within_0.3_eV_of_the_valence_band_top_percent": {"Te 5p": 87, "Cl 3p": 10, "Hf 5d": 1, "Te 5s": 1, "the rest": 2}, "shares_within_0.3_eV_of_the_conduction_band_bottom_percent": {"Te 5p": 83, "Cl 3p": 5, "Te 5s": 5, "Hf 5d": 3, "the rest": 5}, "shares_of_the_highest_filled_state_percent": {"Te 5p": 80, "Cl 3p": 18, "Hf 5d": 1, "the rest": 2}, "shares_of_the_lowest_empty_state_percent": {"Te 5p": 81, "Te 5s": 5, "Cl 3p": 4, "Hf 5d": 4, "the rest": 6}}, "structure": {"cell": {"a": 10.936, "b": 10.929, "c": 13.167}, "sites": [["Hf", "4d", 0.2373, 0.2018, 0.25], ["Te", "4c", 0.516, 0.25, 0], ["Te", "4d", 0.2296, 0.7637, 0.25], ["Te", "8e", 0.1143, 0.6296, 0.5255], ["Te", "8e", 0.3207, 0.5985, 0.1011], ["Cl", "4d", 0.0677, 0.0578, 0.25], ["Cl", "4d", 0.4127, 0.337, 0.25], ["Cl", "8e", 0.1434, 0.1708, 0.6183], ["Cl", "8e", 0.3414, 0.0747, 0.1198]], "relaxed_in": "r²SCAN+rVV10", "starting_structure": "a measured one from the Crystallography Open Database"}, "ground_state": {"method": "r²SCAN+rVV10", "program": "our DFT code", "energy_above_hull_meV_per_atom": 0, "magnetic_order": "none"}, "notes_on_the_results": {"notes": ["Part of Hf 5d lies far down, among the s bands, which pull its lower mark down to −15.0 eV, and can pull its centre too, which comes out at −4.90 eV, so neither is given as a value.", "Part of Te 5p lies far down, among the s bands, which pull its lower mark down to −6.6 eV, so that isn't given as a value."]}, "run_times": {"this_property": ["Our DFT code, r²SCAN+rVV10 single point with density of states (52 atoms, 3×3×3 k-mesh, 5×5×5 k-mesh for the density of states): 2.9 min on 16 vCPUs (AMD EPYC)."]}}